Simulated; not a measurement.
{"formula": "Fe2RhO", "space_group": "P3m1", "property": "relaxed structure and formation energy", "method": {"name": "r²SCAN", "program": "our DFT code", "known_error": "On magnetic metals in our tests, it missed measured formation enthalpies by 0.08 eV per atom and volumes by 2% on average. Its competing phases and elements may have used any of our builds. Put on one zero, their energies agreed within 0.13 meV per atom in nine of ten, but about one magnetic run in fifty ended in another state."}, "notes": ["A learned potential took the relaxation's first steps, and DFT finished it. No distortion of lower symmetry was looked for, except any that an order of spins or orbitals brings, so the crystal may be unstable against one.", "The hull is built from a list of measured and predicted phases of these elements, in the same method. Most of those were relaxed by a learned potential and then loosely by DFT, which in a few left the potential's cell as it was.", "In our tests the cohesive energies of 22 transition metals missed by 0.4 eV per atom on average, and a compound carries its elements' errors in proportion.", "The states at the Fermi level are averaged over about 0.1 eV.", "A label such as Fe1 counts that element's sites, in the structure's order.", "The formation energy is relative to ferromagnetic bcc Fe, fcc Rh and O₂ molecules.", "Our list of phases has no other structure of this formula, so none was compared.", "The calculation leaves out spin–orbit coupling, which is strong on Rh, and can change or remove the moments, and with them the order and any gap.", "r²SCAN can give a metal moments that are too large, or that the real one lacks, and can choose the wrong order."], "values": {"formation_energy_eV_per_atom": -0.615, "energy_above_hull_meV_per_atom": 229, "cohesive_energy_eV_per_atom": 5.02, "band_gap_eV": 0.0, "states_at_fermi_level_per_eV_per_atom": 0.68, "unenhanced_sommerfeld_coefficient_mJ_per_K2_per_mol_of_atoms": 1.61, "density_g_per_cm3": 7.86, "volume_Å3_per_atom": 12.18, "magnetic_order": "antiferromagnetic", "kind_of_order_is_decided_in_this_method": true, "net_moment_μB_per_formula_unit": 0.0, "dimensions_of_bonding": 3, "is_polar": true, "nearest_neighbours_Å": {"Fe–O": 1.86, "Fe–Rh": 2.59}, "neighbours": {"Fe1": "1 O at 1.86 Å, 3 Rh at 2.59 Å and 6 Fe at 2.82 Å", "Fe2": "3 O at 1.99 Å, 3 Rh at 2.61 Å and 6 Fe at 2.82 Å", "Rh": "6 Fe (3 at 2.59 and 3 at 2.61 Å) and 6 Rh at 2.82 Å [cuboctahedron]", "O": "4 Fe (1 at 1.86 and 3 at 1.99 Å)"}, "lowest_mixture_of_other_formulas": [{"formula": "Fe9Rh7", "space_group": "Pm-3m", "share_of_atoms": 0.5, "formation_energy_eV_per_atom": -0.226, "structure_is_by_analogy": true}, {"formula": "Fe3O4", "space_group": "Fd-3m", "share_of_atoms": 0.438, "formation_energy_eV_per_atom": -1.639, "structure_is_from": "the Materials Project"}, {"formula": "FeRh", "space_group": "Pm-3m", "share_of_atoms": 0.062, "formation_energy_eV_per_atom": -0.235, "structure_is_from": "the Materials Project"}], "energy_above_that_mixture_meV_per_atom": 229}, "structure": {"cell": {"a": 2.822, "c": 7.063}, "sites": [["Fe", "1a", 0, 0, 0], ["Fe", "1b", "1/3", "2/3", 0.426], ["Rh", "1c", "2/3", "1/3", 0.7146], ["O", "1a", 0, 0, 0.2635]], "relaxed_in": "r²SCAN", "before_relaxation": {"source": "a calculated one from the Open Quantum Materials Database", "space_group": "P3m1", "cell": {"a": 2.91, "c": 7.036}, "sites": [["Fe", "1a", 0, 0, 0], ["Fe", "1b", "1/3", "2/3", 0.4303], ["Rh", "1c", "2/3", "1/3", 0.7201], ["O", "1a", 0, 0, 0.2797]]}}, "repeats": [{"of": "relaxation and ground state", "report": ["VASP relaxed Fe₂RhO again in r²SCAN, from our DFT code's structure but with its own starting spins, with VASP's own PAW files and energies of the elements. Our DFT code's values are in brackets.", "It has space group P3m1, with a = 2.812 Å (2.822 Å), c = 7.085 Å (7.063 Å), and no atom shifted by more than 0.006 Å within the cell.", "Formation energy: −0.622 eV per atom (−0.615).", "Volume: 12.12 Å³ per atom (12.18).", "Gap: 0.00 eV (0.00).", "Net moment: 0.00 μB per formula unit (0.00).", "Largest site moment: 3.37 μB (3.37).", "Magnetism: antiferromagnetic, with no net moment. Spins are parallel out to 2.81 Å, and opposed in all of the Fe1–Fe2 pairs at 3.42 Å and in none at 4.39 Å. The spins form (001) layers 3.0 to 4.1 Å apart, two up and two down. The moments within atomic spheres, whose radii are about 0.4 of each atom's shortest bond and so grow with it, are Fe1 ±2.97, Fe2 ±3.37, Rh ±0.83, O ±0.17 μB.", "This is the lowest state found from 11 collinear starts. On the structure relaxed from parallel spins, rougher runs with fewer k-points give the states these energies in meV per Fe, by the share of pairs that are opposed: this order (none of Fe1–Fe1 at 2.85 Å, all of Fe1–Fe2 at 3.42 Å and none at 4.35 Å), −35; parallel, 0; none of Fe1–Fe1 at 2.85 Å, all of Fe1–Fe2 at 3.42 Å and all at 4.35 Å, +43. With each relaxed and with the full k-points, this state lies 47 meV per Fe below parallel spins. The list leaves out further states, from +94 up."], "run_times": {"this_calculation": ["The learned potential PET-OMat, finite-difference Hessian to precondition DFT's relaxation, 5 runs: from 8 s (4 atoms) to 13 s (8 atoms) on 4 vCPUs (AMD EPYC), summing to 50 s."]}}], "notes_on_the_results": {"notes": ["Through its 1 O, Fe1 shares corners with 3 Fe (Fe–O–Fe 125°). Through its 3 O, Fe2 shares corners with 9 Fe (Fe–O–Fe 90 to 125°). That count leaves out Rh."]}, "run_times": {"relaxation_and_ground_state": ["The learned potential PET-OMat, first guess at the structure, which DFT may not use (4 atoms): 9 s on 4 vCPUs (AMD EPYC).", "Our DFT code, r²SCAN single point, 10 runs: from 9 s (4 atoms, 243 k-points, spin-polarised) to 21 s (8 atoms, 972 k-points, spin-polarised) on 4 vCPUs (AMD EPYC), summing to 2.4 min.", "Our DFT code, r²SCAN single point, 4 runs (8 atoms, 576 k-points, spin-polarised, light settings): 9 to 15 s each on 16 vCPUs (AMD EPYC), summing to 49 s.", "Our DFT code, r²SCAN relaxation, 2 runs (4 atoms, 882 k-points, spin-polarised, 6 steps): 24 to 30 s each on 4 vCPUs (AMD EPYC).", "Our DFT code, r²SCAN relaxation, 3 runs (spin-polarised): from 11 s (8 atoms, 441 k-points, 6 steps) to 25 s (4 atoms, 4,608 k-points, 5 steps) on 16 vCPUs (AMD EPYC), summing to 51 s.", "Our DFT code, r²SCAN single point (16 atoms, 288 k-points, spin-polarised, light settings): 1.8 min on 16 vCPUs (AMD EPYC).", "Our DFT code, r²SCAN single point with band energies (8 atoms, 972 k-points, bands at 231 k-points, spin-polarised): 31 s on 16 vCPUs (AMD EPYC).", "Together these used 77 vCPU-minutes."]}}